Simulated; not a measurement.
{"step": "SiH3Cl* → SiH2Cl* + H*", "covered_by": "PF3*, 7 in the cell, or 4.4 a nm²", "face": "PtSi(011)", "about": "Part of a network of reactions for the thermal atomic layer deposition of PtSi on itself. The slab was cut from the crystal at rev-vdW-DF2's lattice (a = 5.657, b = 3.626, c = 5.967 Å), and is 8.2 Å thick, with its lowest 50% of atoms held and Si outermost. In rev-vdW-DF2 it had the lowest surface energy of 37 endings of 9 low-index faces that aren't polar, each in its smallest cell, at chemical potentials midway between those of the film's equilibria with its two neighbouring solids. In rev-vdW-DF2's tests of this slab with Cl, CO and an adatom, a finer k-mesh than the energies' moved an energy of adsorption by up to 0.02 eV (1.4%), and more held layers by 0.11 eV (9.7%), where the percentages are of those energies' mean size.", "method": "Plane-wave PAW DFT in our DFT code. rev-vdW-DF2 made the structures and vibrations, from starts that learned potentials proposed, and r²SCAN+rVV10, optB88-vdW and RPBE are single points on those structures. optB88-vdW is close kin to rev-vdW-DF2, so their agreement shows little. RPBE has no dispersion, so it binds large fragments too weakly, to the slab and to each other. A star marks what is adsorbed. Energies are electronic, with no zero-point energy unless they say so. PET-MAD ran with D3 dispersion. The slab is Pt48Si48, with its lowest 48 atoms held, in a cell of 1.58 nm² by 27.5 Å, with a dipole correction. Its k-mesh is 2×2 shifted for structures and 2×2 shifted for energies, which are extrapolated from a Gaussian smearing of 0.2 eV. Each energy had a search for lower electronic states. rev-vdW-DF2's also tested for a magnet, and the other methods have spin only where it found one. In a bond or a structure the slab's atoms are marked (s) and the layer's (l), and z is from the slab's highest atom under the layer alone. Atoms count as bonded within 1.22 times the sum of their covalent radii plus 0.1 Å, and hollows of different stacking aren't told apart. Wavenumbers are with the slab held still, so by the reduced mass the stretch of a bond to one of its atoms is too low, by up to about half where that atom is much the lighter. The layer is held still too, so the stretch of a heavy atom's bond to one of its light atoms can be several times too low. The layer's copies are spectators, and whatever the equation names is added to them. Every structure has that same count, which stay whole on the slab but are arranged anew, and its energy is taken against the layer alone, as its own search arranged it, which needn't be the lowest way. What is added can squeeze the spectators into the rest of a small cell, which can cost more than on a wide face at this coverage. Only a metal atom that is added, bare or in a complex, may bond to spectators, and not if one of its ligands is their like. Any other bond to one counts as another species, and so as another step. Whether such a layer would form, or last at a process's temperature, isn't tested here. Each reactant and product is at its lowest found, in a cell of its own with the whole layer. But SiH3Cl* was sought by landing the free molecule, so a lower form may lie behind a barrier. A path may pass through such a form, and the values still count from the given one.", "the_layer_alone_in_rev-vdW-DF2": {"copies_by_their_bonds": {"P to 1 Pt": 3, "P to 1 Si": 2, "P to 2 Si": 2}}, "search": "The learned potential PET-MAD began 18 scans and 40 guesses with the bonds half made, tried tops in 64 further arrangements of the spectators, and refined the lowest. A further search put DFT's top on the clean face among the spectators. DFT tried only the lowest few paths, and a lower one may exist. Moves between sites, of the spectators too, are taken to be faster than the step.", "known_errors": ["Against 15 barriers of small molecules on Ru, Rh, Ir and NiAl, derived from measurements (three are those of functionals that match molecular beams, one of them RPBE), the mean absolute error was 0.41 eV (46% of the mean size) in rev-vdW-DF2, 0.50 (55%) in r²SCAN+rVV10, 0.35 (39%) in optB88-vdW and 0.16 (18%) in RPBE. On average rev-vdW-DF2 put the 7 from the gas 0.56 eV (77%) too low, the 5 splittings on the surface 0.29 eV (31%) too low and the 3 recombinations 0.28 eV (22%) too high. In rev-vdW-DF2, 29 differences between them of over 0.2 eV (0.87 on average) were 58% off, and 86% had the right sign. So rev-vdW-DF2 missed our pass mark (0.2 eV and 25%, with differences under 50% off and 85% right in sign). RPBE met it. Trends between faces are barely tested. No measured case had a halogen, a precursor or a large ligand, or was on Mo or a silicide.", "That check is of clean faces. Among spectators only two values were checked, water's binding among O on Ru and CO's barrier to burning among O on Rh (with 0.44 of a layer, against the measured 0.5), and the mean absolute error was 0.18 eV (20% of the mean size) in rev-vdW-DF2, 0.33 (37%) in r²SCAN+rVV10, 0.18 (21%) in optB88-vdW and 0.27 (30%) in RPBE. These are too few for a pass.", "A lower arrangement may exist. A fragment that is no step's reactant has seldom had such a start.", "Of 161 random states and tops on covered faces, a search twice as long from another seed found one lower by over 0.1 eV for 29 (18%), by 1.12 eV at most, and only a higher one for 25. It found one for 1 of the 2 that had none.", "In 14 random cases with no spin in the narrower cells, VASP's r²SCAN+rVV10 gave the saddles' heights over their two ends within 0.008 eV of this program's on average (1.0% of their mean size), and 0.04 eV at worst."], "outcome": "The top is a saddle that was converged on DFT's forces, with a negative curvature along its mode. DFT relaxations from its two sides gave the structures before and after it. Those could stop at 0.05 eV/Å, so either may be a shelf and no true minimum.", "top_above_the_reactants_eV": {"covered": {"rev-vdW-DF2": 0.12, "r²SCAN+rVV10": -0.01, "optB88-vdW": 0.17, "RPBE": 0.37, "range": "0.38 eV, 227% of their mean size (0.18 eV without RPBE)"}, "clean": {"rev-vdW-DF2": 0.33, "r²SCAN+rVV10": 0.29, "optB88-vdW": 0.4, "RPBE": 0.37}}, "top_above_the_free_molecule_eV": {"covered": {"rev-vdW-DF2": -0.18, "r²SCAN+rVV10": -0.32, "optB88-vdW": -0.24, "RPBE": 0.55, "range": "0.87 eV, 270% of their mean size (0.14 eV without RPBE)", "signs": "differ, but only by RPBE's"}, "clean": {"rev-vdW-DF2": 0.01, "r²SCAN+rVV10": -0.06, "optB88-vdW": 0.0, "RPBE": 0.56}}, "top_above_the_products_eV": {"covered": {"rev-vdW-DF2": 1.29, "r²SCAN+rVV10": 1.56, "optB88-vdW": 1.37, "RPBE": 0.94, "range": "0.62 eV, 48% of their mean size (0.27 eV without RPBE)"}, "clean": {"rev-vdW-DF2": 1.64, "r²SCAN+rVV10": 1.88, "optB88-vdW": 1.64, "RPBE": 1.72}}, "reaction_energy_eV": {"covered": {"r²SCAN+rVV10": -1.57, "optB88-vdW": -1.2, "RPBE": -0.57, "signs": "agree"}, "clean": {"rev-vdW-DF2": -1.31, "r²SCAN+rVV10": -1.59, "optB88-vdW": -1.24, "RPBE": -1.35}}, "rise_of_the_top_from_the_clean_face_eV": {"rev-vdW-DF2": -0.19, "r²SCAN+rVV10": -0.26, "optB88-vdW": -0.25, "RPBE": -0.01, "range": "0.25 eV, 141% of their mean size (0.07 eV without RPBE)", "signs": "too near zero to tell"}, "rates": {"about": "By transition-state theory, at kT/h over the highest in free energy of the top and the two sides, with no tunnelling, diffusion or count of equivalent paths. Where two fragments meet, a constant is per site, and is to be multiplied by both coverages. The adsorbate's atoms vibrate harmonically on a rigid slab, with imaginary modes and those under 50 cm⁻¹ raised to that, which understates the entropy of what is loosely bound. They leave out the layer's own vibrations and the entropy of its arrangements.", "°C": [200, 300, 400], "forward": {"rev-vdW-DF2_zero_point_change_to_the_top_eV": -0.04, "rev-vdW-DF2_prefactor_over_the_top_at_300_°C_per_s": "1.3e+11", "log10_rate_constant_per_s": {"rev-vdW-DF2": [10.3, 10.4, 10.5], "r²SCAN+rVV10": [11.6, 11.5, 11.5], "optB88-vdW": [9.8, 10.0, 10.2], "RPBE": [7.6, 8.2, 8.6], "range": [4.0, 3.3, 2.9], "range_without_RPBE": [1.8, 1.5, 1.3]}}, "backward": {"rev-vdW-DF2_zero_point_change_to_the_top_eV": -0.06, "rev-vdW-DF2_prefactor_over_the_top_at_300_°C_per_s": "6.4e+12", "log10_rate_constant_per_s": {"rev-vdW-DF2": [-0.3, 2.0, 3.6], "r²SCAN+rVV10": [-3.2, -0.4, 1.6], "optB88-vdW": [-1.2, 1.3, 3.0], "RPBE": [3.4, 5.0, 6.2], "range": [6.6, 5.4, 4.6], "range_without_RPBE": [2.9, 2.4, 2.0]}}, "from_the_gas": {"about": "Of an ideal gas that is trapped at every collision, and then either leaves or takes this step, on 15 sites a nm². It assumes a free way to where the path begins, which may be a ready hole in the layer, so the real chance may be orders of magnitude lower.", "collisions_per_site_and_s_at_10_Pa": [9900.0, 9000.0, 8300.0], "log10_chance_per_collision_if_the_way_in_is_free": {"rev-vdW-DF2": [-2.1, -2.3, -2.5], "r²SCAN+rVV10": [-0.7, -1.1, -1.4], "optB88-vdW": [-1.4, -1.8, -2.0], "RPBE": [-9.9, -8.7, -7.9], "range": [9.2, 7.6, 6.5], "range_without_RPBE": [1.4, 1.2, 1.1]}}}, "in_rev-vdW-DF2": {"apart": {"SiH3Cl*": "no bond to the slab", "H*": "H to 1 Si", "SiH2Cl*": "Si to 1 Si"}, "along_the_path": {"before": {"eV_against_the_top_on_the_structures_mesh": -0.13, "parting_Si1–H4_Å": 1.5, "bonded": "no bond to the slab"}, "top": {"eV_against_the_top_on_the_structures_mesh": 0.0, "parting_Si1–H4_Å": 1.63, "bonded": "H to 1 Si"}, "after": {"eV_against_the_top_on_the_structures_mesh": -0.95, "parting_Si1–H4_Å": 2.88, "bonded": "Si to 1 Si; H to 1 Si"}}, "at_the_top": {"bonds_to_the_slab_Å": {"H4–Si(s)": [1.84]}, "own_bonds_Å": {"Si1–H2": 1.48, "Si1–H3": 1.49, "Si1–H4": 1.63, "Si1–Cl5": 2.08}, "bader_charge_e": -0.08, "bader_charges_e": {"Si1": 2.46, "H2": -0.62, "H3": -0.62, "H4": -0.57, "Cl5": -0.72}, "work_function_eV": {"the_layer_alone": 5.49, "with_it": 5.58}, "wavenumbers_cm-1": "102i 28 74 151 201 342 439 515 711 776 882 932 1324 2176 2227", "to_the_nearest_spectators_Å": ["H2–F(l) 2.83", "Si1–F(l) 3.11", "Cl5–F(l) 3.14"]}}, "notes": ["In RPBE the reactant lies above the free molecule at this structure, so barriers and rates from that state mean little there."], "doubts": ["The barrier to getting through the layer from the gas has no estimate here, and may be what limits this step.", "Some of these results are doubtful; see the notes after them."], "notes_on_the_results": {"doubts": ["H*, with the layer, moves an atom of the slab by about 1.25 Å, so it doesn't simply lie on the face as that was cut.", "SiH2Cl*, with the layer, moves an atom of the slab by about 1.12 Å, so it doesn't simply lie on the face as that was cut.", "In rev-vdW-DF2 2 of 3 starts of SiH2Cl* didn't stay as they were. The lowest of those bonded to a spectator, or changed or pushed off one, 0.08 eV below the given state, which may be short-lived.", "The top is taken against the reactant's rearranged layer too."]}, "run_times": ["a search for a fragment's layers with the learned potential PET-MAD (144 atoms): 4,446 s on 16 vCPUs (AMD EPYC).", "anneals by molecular dynamics, and relaxations with a learned potential, and not DFT (124 atoms): 162 s on one shared H100.", "relaxations with a learned potential, and not DFT (124 atoms): 2 s on one shared H100.", "rev-vdW-DF2 relaxation of a slab in our DFT code, 5 runs (124 atoms): 259 to 416 s each on 16 vCPUs (AMD EPYC, Intel Xeon).", "rev-vdW-DF2 single point on a slab in our DFT code, with a search for lower electronic states, 6 runs (124 to 129 atoms): 66 to 1,084 s each on 16 vCPUs (AMD EPYC, Intel Xeon).", "a search for a fragment's poses with the learned potential PET-MAD (101 atoms): 316 s on 16 vCPUs (Intel Xeon).", "a search for a step's saddles with the learned potential PET-MAD, 3 runs (101 to 129 atoms): 1,327 to 5,457 s each on 16 vCPUs (Intel Xeon).", "a search for a fragment's poses among spectators with the learned potential PET-MAD (129 atoms): 724 s on 16 vCPUs (AMD EPYC).", "rev-vdW-DF2 search for a saddle and its ends in our DFT code, with the learned potential PET-MAD choosing the steps, 3 runs (129 atoms): 1,002 to 1,650 s each on 16 vCPUs (AMD EPYC, Intel Xeon).", "r²SCAN+rVV10 single point on a slab in our DFT code, with a search for lower electronic states, 3 runs (124 to 129 atoms): 531 to 622 s each on 16 vCPUs (Intel Xeon).", "optB88-vdW single point on a slab in our DFT code, with a search for lower electronic states, 3 runs (124 to 129 atoms): 120 to 197 s each on 16 vCPUs (Intel Xeon).", "RPBE single point on a slab in our DFT code, with a search for lower electronic states, 3 runs (124 to 129 atoms): 39 to 110 s each on 16 vCPUs (AMD EPYC, Intel Xeon).", "rev-vdW-DF2 force constants of an adsorbate by finite differences in our DFT code (129 atoms): 1,389 s on 16 vCPUs (Intel Xeon)."]}